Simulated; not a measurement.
{"formula": "Tl2AgCuF8", "space_group": "P-1", "property": "orbital make-up of the electronic states", "method": {"name": "r²SCAN+U (U = 3 eV on Cu), with Löwdin's projections of the states", "program": "our DFT code", "known_error": "In our tests on eleven compounds of Cr to Ni, VASP's U, which acts on other orbitals than our DFT code's, gave the d states 1 to 9 points more of the valence edge, in one made the lowest empty state another band's, and moved the d states' centre up by up to 0.4 eV and the anion's p down by up to 0.6 in the five where those were compared, while another choice of orbitals often changes a share by 10 to 60% of itself."}, "notes": ["Our DFT code projects the states on free atoms' orbitals, made orthogonal by Löwdin's method, and our own script averages over energy, so counts and shares are approximate.", "A shell's centre is the mean energy of the middle 80% of its filled states, over all its element's atoms, and its marks are the means around their 10% and 90% points. Its count includes its share of the bonds, so a formally empty shell has one too.", "What a shell has below the lowest energy that is counted, as in the 2s bands of N, O and F, is left out, so its count can be short.", "Energies are from the Fermi level, and states are counted down to −12 eV, or −17 for Tl 6s. A shell may have gaps between its marks, so its centre is a mean and needn't be a level. Weight in a distant band can pull a mark far out, and the centre too.", "The U lowers the filled states of the shell that it acts on and raises the empty ones, so these figures depend on its size.", "Densities of states are of both spins, and are converged to about 5%, except beside narrow peaks and in dips. Those at the Fermi level are averaged over about 0.1 eV, so beside a steep edge they take in its tail.", "The rest of the states lies in shells that aren't named, such as most elements' outer s, or in no orbital, as between the atoms. Most metals' empty p shells aren't projected on, so their neighbours' counts and shares take in part of that weight.", "These states are calculated without spin–orbit coupling, which would split Tl 6p.", "The remaining notes are on the crystal's structure and ground state.", "r²SCAN+U can choose the wrong magnetic order, or give one to a crystal that really has none."], "caution": "The crystal's structure or ground state is in some doubt; see the notes after the results.", "values": {"filled_shells": {"Tl 6s": {"electrons_per_atom": 0.9, "centre_eV": -5.62, "lower_mark_eV": -8.1, "upper_mark_eV": -0.3}, "Tl 6p": {"electrons_per_atom": 0.5, "centre_eV": -5.57, "lower_mark_eV": -6.8, "upper_mark_eV": -3.4}, "Ag 4d": {"electrons_per_atom": 9.9, "centre_eV": -1.57, "lower_mark_eV": -3.2, "upper_mark_eV": -0.9}, "Cu 3d": {"electrons_per_atom": 9.1, "centre_eV": -4.96, "lower_mark_eV": -7.2, "upper_mark_eV": -3.4}, "F 2p": {"electrons_per_atom": 5.6, "centre_eV": -4.96, "lower_mark_eV": -7.0, "upper_mark_eV": -3.7}}, "states_at_the_fermi_level_per_eV_per_atom": 0.11, "mean_states_per_eV_per_atom_in_ranges_from_the_fermi_level": {"−1.5 to 0 eV": 0.32, "−0.3 to 0 eV": 0.12, "0 to 0.3 eV": 0.13, "0 to 1.5 eV": 0.21}, "shares_at_the_fermi_level_percent": {"Tl 6s": 47, "F 2p": 31, "Ag 4d": 5, "Cu 3d": 5, "Tl 6p": 4, "the rest": 8}, "states_at_the_fermi_level_per_eV_per_atom_of_its_element": {"Tl 6s": 0.31, "Tl 6p": 0.027, "Ag 4d": 0.064, "Cu 3d": 0.062, "F 2p": 0.05}}, "structure": {"cell": {"a": 4.193, "b": 5.408, "c": 7.588, "alpha": 87.74, "beta": 88.11, "gamma": 86.68}, "sites": [["Tl", "2i", 0.4327, 0.4967, 0.2516], ["Ag", "1a", 0, 0, 0], ["Cu", "1b", 0, 0, 0.5], ["F", "2i", 0.0834, 0.344, 0.7419], ["F", "2i", 0.1409, 0.1485, 0.2873], ["F", "2i", 0.3582, 0.7496, 0.5006], ["F", "2i", 0.4389, 0.7344, 0.988]], "relaxed_in": "r²SCAN+U (U = 3 eV on Cu)", "starting_structure": "a calculated one from the Alexandria database"}, "ground_state": {"method": "r²SCAN+U", "program": "our DFT code", "energy_above_hull_meV_per_atom": 74, "magnetic_order": "antiferromagnetic", "kind_of_order_is_decided_in_this_method": false}, "notes_on_the_results": {"notes": ["Within 1.5 eV of the Fermi level the density of states, per eV and atom and averaged over about 0.1 eV, is highest (1.08) at −1.40 eV. It stays above half of that from −1.88 to −1.27 eV, which reaches beyond those 1.5 eV. Within 1.5 eV of the Fermi level it is lowest (0.039) at −1.10 eV.", "The remaining notes are on the crystal's structure and ground state.", "The magnetic order is undecided, since the lowest states are too close to rank with confidence.", "The electrons with a U may settle in several states, and this is the lowest that a search found in this cell.", "The crystal comes out as a metal with its U, which suits insulators: a U favours moments, and an order of charges or orbitals that would open a gap can be missed."]}, "run_times": {"this_property": ["Our DFT code, r²SCAN+U single point with density of states (24 atoms, 180 k-points, 1,089-point k-mesh for the density of states, spin-polarised): 4.4 min on 16 vCPUs (Intel Xeon)."]}}